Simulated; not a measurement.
{"formula": "Ni2RhZn3", "space_group": "Cmmm", "property": "plasma frequency and Fermi velocity", "method": {"name": "r²SCAN", "program": "The DFT code and BoltzTraP2 26.3.1", "known_error": "In our tests on 28 metals, its plasma frequencies missed the measured ones by 13% in the median and were mostly too high, most of all in the magnets Fe and FeSn, at 1.7 and 2.6 times the measured."}, "notes": ["BoltzTraP2 interpolated the bands from 605 irreducible k-points. The sums over the Fermi surface are at 300 K, without spin–orbit coupling. The plasma frequency is Drude's, unscreened. All electrons are taken to have one mean free path λ, which isn't calculated. Correlations that make electrons heavier are left out."], "values": {"plasma_frequency_eV": 5.0, "rms_fermi_velocity_1e5_m_per_s": 6.75, "resistivity_times_mean_free_path_1e-16_ohm_m2": 14.4, "lowest_plasma_frequency_eV": 4.57, "highest_plasma_frequency_eV": 5.22, "resistivity_times_mean_free_path_along_best_axis_1e-16_ohm_m2": 12.2, "resistivity_times_mean_free_path_along_worst_axis_1e-16_ohm_m2": 19.5}, "structure": {"cell": {"a": 4.107, "b": 12.32, "c": 5.769}, "sites": [["Ni", "2a", 0, 0, 0], ["Ni", "2d", 0, 0, 0.5], ["Ni", "4i", 0, 0.3335, 0], ["Rh", "4j", 0, 0.3355, 0.5], ["Zn", "4l", 0, 0.5, 0.2418], ["Zn", "8n", 0, 0.1648, 0.2405]], "relaxed_in": "r²SCAN", "starting_structure": "a calculated one from the Alexandria database"}, "ground_state": {"method": "r²SCAN", "program": "dft", "energy_above_hull_meV_per_atom": 0, "magnetic_order": "none"}, "notes_on_the_results": {"notes": ["The plasma frequency is 5.22 eV along b, 5.19 along a and 4.57 along c, with a root mean square of 5.00. On their own k-mesh, these sums have 0.26 states per eV and atom at the Fermi level.", "The resistivity times λ is 12.2 × 10⁻¹⁶ Ω m² along a, 13.4 along b and 19.5 along c, with a harmonic mean of 14.4."]}, "run_times": {"this_property": ["r²SCAN single point with band energies, 5 runs (12 atoms, 320 k-points): from 11 s (bands at 99 k-points) to 28 s (bands at 320 k-points) on 16 vCPUs (AMD EPYC), summing to 99 s.", "BoltzTraP2, band interpolation and Boltzmann transport, 3 runs (12 atoms): from 8 s (6 bands, 99 irreducible k-points) to 10 s (7 bands, 605 irreducible k-points) on 4 vCPUs (Intel Xeon), summing to 28 s.", "Together these used 28 vCPU-minutes."]}}